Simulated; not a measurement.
{"what": "The least recoil energy that knocks SiF₂(OH) off a surface, as in sputtering and in the ion step of plasma atomic layer etching", "surface": "a rearranged form of amorphous SiO₂ with free OH, then modified (added HF: 8 in the cell, or 5.5 per nm²)", "kick": "It's given to the group SiF₂(OH), led by its Si, along the outward normal. All its atoms get the same velocity, whereas a real collision usually hits one. Of a recoil of the Si alone, only 34% would be the motion of the group as a whole, so its threshold could be quite different.", "series": "Other records change the material, its ending, the modifier, its coverage, the kicked atoms or the angle.", "method": "Born–Oppenheimer molecular dynamics in plane-wave PAW DFT, with r²SCAN in VASP, a cutoff of 400 eV and no dipole correction. It has Γ alone, Gaussian smearing of 0.08 eV, whose free energy it follows, and the PAW files F, H, O and Si.", "search": "The kicked atoms are given one common velocity, and the rest start still, at 0 K. Velocity Verlet moves them on VASP's forces, with no thermostat and a time step that keeps each move under about 0.1 Å. As bonds stretch, the electrons are solved again from spin-polarised starts, and a lower state is taken. A trial near the threshold then goes back to about where that state became the lower. The energy that it still gains is added to the outward motion of the kicked atoms and their ligands. A trial ends once the leading atom has turned back, or has come clear, with whatever it carries, by 2.5 Å more than the covalent radii's sum and at least 4 Å, or by 0.8 Å less once it's over the whole slab and pulled by under 0.2 eV/Å. One that does neither in 1.6 ps or 700 steps, or that nears the slab's next image, counts as not leaving. One that is clear counts as leaving if it has energy to spare. That is its kinetic energy along the normal, less the binding that remains and the numerical drift of the total energy, of which a hot molecule, or one with atoms that weren't kicked, is charged only its rise's share. The binding comes from the slab and the fragment calculated apart, each neutral and as it stands. Kicks are tried until one that takes it off and one that doesn't lie within 6%. That assumes that a stronger kick never does less, which can fail where the atom runs into others or can take them with it. Where that seemed likely, a weaker kick was tried too.", "limits": "This is one site and one direction, and counts only the first flight. What leaves is taken to be neutral, and the electrons stay in their lowest state that was found. Their total spin is free to change, which a real flight may be too quick for, and would then cost more. There are no vibrations, which would spread the threshold, and no spin–orbit coupling, which would lower it for a heavy open-shell atom. It isn't the ion energy at which sputtering begins, since an ion passes on only part of its energy, and that has to be turned outwards.", "check_against_measurements": "Three thresholds in r²SCAN were checked against electron-beam damage. A threshold's largest part is the energy to free an atom, which was checked by 24 elements' cohesive energies, without zero-point or spin–orbit terms. In r²SCAN those are a mean of 0.36 eV (6%) off, and the differences between elements 0.51 eV (25%), of which 94% have the right sign. The three thresholds meet the marks that were set beforehand, and those differences miss theirs, of 20%. Neither check has a surface of this sort, so it's unchecked.", "slab": "F₈H₁₆O₅₈Si₂₉, over 145 Å². The slab was cut from a glass that the learned potential PET-MAD-S 1.6 quenched from the melt, and that r²SCAN+rVV10 relaxed to zero stress. Its lower part is held, and the cut bonds there are capped with H or OH. That potential chose which silanols to condense, and annealed the top, and r²SCAN+rVV10 then chose among several forms. This is one patch of 1.5 nm² of one glass, whose sites differ from each other and from other patches'. It has strained small rings, and hollows about 5 Å deep. Its two silanols are a vicinal pair, with no hydrogen bond. One top Si is strongly flattened, and may be unusually reactive. All that, and any count in its name, describes the surface as it was first made. A further search with nothing added, on learned potentials and then in DFT, found a rearranged form, which is the start here. Its energy against the first, in eV a cell, is -2.41 in r²SCAN+rVV10, -2.19 in RPBE and -2.13 in rev-vdW-DF2. Back bonds broken: 4 Si–O. New ones: 4 Si–O. Pairs of tetrahedra that share an edge, which may be unusually reactive: 1, against 0 at first. A real surface needn't have this form. The modified layer is the lowest, in r²SCAN+rVV10 in our DFT code, of those that learned potentials proposed after 9,241 trial structures. A plasma leaves a layer that is less ordered, and often thicker. Its lattice is r²SCAN+rVV10's, from our DFT code. Its free atoms were relaxed in r²SCAN in VASP, to a largest force of 0.04 eV/Å.", "threshold_in_r²SCAN": {"eV": 13.6, "between_eV": [13.5, 14.24], "found": "where the spare energy vanishes, by interpolation", "the_Si_leaves_just_above_it_as": "SiF₂(OH)", "ratio_to_the_frozen_removal_energy": 1.82, "note": "After a kick of 13.5 eV, SiF₂(OH) comes clear, but too slowly along the normal to get away. It then still has 0.9 eV of sideways motion, and wasn't followed further, so it might bounce off, and a kick under this threshold remove it in the end."}, "the_kicked_atoms": {"about": "In r²SCAN, before the kick. Bonds are judged by distance, up to 1.25 times the covalent radii's sum, but none is counted between a compound's cations, and only one for an H on a non-metal. Bader's charges scatter by about 0.1 e between like atoms.", "kicked_mass_Da": 83.1, "depth_of_the_Si_under_the_highest_atom_Å": 1.4, "bonds_to_the_rest_Å": {"Si–O": [1.61]}, "bonds_within_the_group_Å": {"Si–O": [1.6], "Si–F": [1.58, 1.59], "O–H": [1.03]}, "Bader_charges_e": {"the_kicked_Si": 3.25, "the_whole_group": 0.78, "mean_of_the_atoms_that_hold_it": {"O": -1.61}}, "the_slab's_gap_on_these_k_points_eV": 6.5}, "frozen_removal_energy": {"about": "The energy to take the kicked atoms far away with every atom frozen, theirs and the slab's, as single points on the r²SCAN structure. The slab and the free atoms are each neutral, and each the lowest that a few starting spins led to. The other methods start from r²SCAN's electronic states, and only rVV10 has long-range dispersion. Nothing relaxes, so it's more than a desorption energy.", "eV": {"r²SCAN": 7.5, "r²SCAN+rVV10": 7.73, "PBEsol": 7.62, "RPBE": 6.52, "HSE06": 7.37}, "the_methods": "agree that it costs energy", "spread_eV": 1.21, "spread_%_of_r²SCAN's": 16.1, "moments_in_r²SCAN_μB": {"free SiF₂(OH)": 1, "the slab that is left": 1.0}}, "trials_in_r²SCAN": [{"kick_eV": 10.8, "outcome": "the Si turned back", "after_fs": 115, "steps_calculated": 77, "highest_rise_of_the_group's_centre_Å": 2.18, "drift_of_the_total_energy_%_of_the_kick": 2.2}, {"kick_eV": 13.5, "outcome": "SiF₂(OH) comes clear, but would fall back", "after_fs": 350, "steps_calculated": 345, "highest_rise_of_the_group's_centre_Å": 3.94, "binding_that_remains_eV": 0.07, "spare_eV": -0.13, "gained_by_changes_of_spin_state_eV": 0.03, "drift_of_the_total_energy_%_of_the_kick": 7.3}, {"kick_eV": 14.24, "outcome": "SiF₂(OH) leaves", "after_fs": 218, "steps_calculated": 160, "highest_rise_of_the_group's_centre_Å": 4.69, "kinetic_energy_along_the_normal_eV": 0.7, "binding_that_remains_eV": 0.04, "spare_eV": 0.57, "gained_by_changes_of_spin_state_eV": 0.02, "drift_of_the_total_energy_%_of_the_kick": 1.8}, {"kick_eV": 14.46, "outcome": "SiF₂(OH) leaves", "after_fs": 211, "steps_calculated": 142, "highest_rise_of_the_group's_centre_Å": 4.96, "kinetic_energy_along_the_normal_eV": 1.0, "binding_that_remains_eV": 0.01, "spare_eV": 0.88, "gained_by_changes_of_spin_state_eV": 0.01, "drift_of_the_total_energy_%_of_the_kick": 2.0}], "the_slowest_flight_that_left": {"about": "In r²SCAN, after the kick of 14.24 eV. The rise, the kinetic energy and the pull are along the normal, for the centre of mass of the kicked atoms with any ligands that hung on them, less any that have broken away. Their moment is that within the PAW spheres, which hold only part of it.", "columns": ["fs", "rise_Å", "kinetic_energy_eV", "the_cell's_potential_energy_eV", "pull_back_eV_per_Å", "moment_μB"], "rows": [[10.3, 0.58, 12.2, 1.64, 5.21, 0.0], [19.3, 1.03, 9.72, 3.28, 5.62, 0.0], [31.3, 1.55, 6.78, 5.58, 5.66, 0.0], [44.8, 2.03, 4.21, 7.79, 5.1, 0.0], [62.8, 2.51, 2.11, 9.33, 3.43, 0.0], [91.3, 3.02, 0.98, 10.55, 1.44, 0.0], [127.3, 3.52, 0.75, 8.77, 0.19, 0.4], [164.8, 4.0, 0.69, 10.24, 0.03, 0.46], [204.96, 4.52, 0.7, 10.09, 0.09, 0.48]], "hardest_pull_eV_per_Å": 5.66, "at_a_rise_of_Å": 1.3, "as_SiF₂(OH)_comes_clear": {"angle_from_the_normal_deg": 40, "kinetic_energy_of_its_sideways_motion_eV": 0.51, "kinetic_energy_of_its_rotation_and_vibration_eV": 0.33, "kinetic_energy_of_the_slab_eV": 3.39, "largest_move_of_an_atom_of_the_slab_Å": 4.55}}, "tests_of_the_method": {"The frozen removal energy in r²SCAN on a shifted 2×2 mesh": {"eV": 7.5, "difference_eV": 0.0, "difference_%": 0.0}}, "structure": {"about": "In Å, with atoms counted from 0.", "cell": [[12.048, 0.0, 0.0], [-0.184, 12.041, 0.0], [0.0, 0.0, 25.4]], "symbols": ["O", "Si", "Si", "Si", "O", "Si", "O", "O", "O", "O", "O", "O", "O", "O", "O", "O", "Si", "Si", "Si", "Si", "Si", "O", "O", "O", "O", "O", "H", "H", "O", "O", "H", "H", "H", "H", "Si", "Si", "O", "O", "O", "O", "O", "Si", "O", "O", "Si", "O", "O", "O", "Si", "O", "Si", "O", "Si", "Si", "Si", "Si", "O", "O", "O", "Si", "O", "O", "O", "O", "Si", "O", "O", "O", "O", "Si", "O", "O", "O", "O", "Si", "O", "Si", "O", "Si", "Si", "O", "Si", "Si", "O", "O", "O", "Si", "O", "O", "O", "O", "O", "O", "F", "H", "F", "H", "F", "H", "F", "H", "F", "F", "H", "H", "H", "F", "F", "H", "H", "H"], "positions": [[8.161, 3.645, 3.092], [6.606, 3.958, 3.436], [6.571, 8.685, 3.449], [0.771, 0.764, 3.654], [7.192, 10.182, 3.744], [9.444, 3.98, 4.027], [5.076, 8.57, 4.086], [7.549, 7.546, 4.092], [5.941, 2.668, 4.148], [2.237, 0.405, 4.21], [6.488, 5.182, 4.481], [9.145, 0.083, 4.704], [11.695, 0.874, 4.784], [9.067, 5.368, 4.81], [3.884, 10.753, 4.875], [9.703, 2.679, 4.951], [7.654, 6.183, 4.968], [7.948, 10.878, 5.0], [10.2, 1.178, 5.301], [4.285, 9.267, 5.312], [3.326, 0.06, 5.346], [8.806, 9.659, 5.647], [2.968, 8.441, 5.835], [6.863, 11.426, 6.101], [5.329, 9.28, 6.562], [2.308, 11.819, 6.685], [5.891, 4.253, 2.189], [6.495, 8.504, 2.0], [0.771, 2.226, 2.933], [0.269, 11.59, 2.618], [10.634, 4.226, 3.212], [2.94, 4.14, 3.884], [1.397, 2.37, 2.221], [11.44, 11.547, 2.236], [2.922, 4.256, 5.343], [5.319, 2.526, 5.633], [4.442, 1.175, 5.644], [2.761, 5.824, 5.678], [4.324, 3.751, 5.978], [1.725, 3.378, 6.022], [7.331, 6.425, 6.531], [2.844, 7.069, 6.68], [6.532, 2.576, 6.685], [10.229, 1.08, 6.924], [9.15, 9.519, 7.264], [4.179, 7.067, 7.611], [10.644, 9.974, 7.668], [11.6, 3.218, 7.497], [1.169, 3.175, 7.536], [9.002, 7.98, 7.717], [6.998, 11.544, 7.72], [8.897, 3.172, 7.859], [5.044, 8.408, 7.935], [7.707, 7.055, 7.962], [10.305, 2.347, 7.955], [7.426, 2.483, 8.022], [1.538, 6.999, 7.652], [7.742, 0.915, 8.264], [8.065, 10.396, 8.107], [2.064, 0.223, 8.164], [1.773, 1.825, 8.204], [0.535, 11.494, 8.517], [6.461, 7.937, 8.529], [1.679, 4.445, 8.411], [11.393, 10.529, 8.99], [5.56, 11.423, 8.428], [4.179, 9.329, 8.961], [8.021, 5.94, 9.077], [3.063, 11.823, 9.189], [1.277, 5.938, 8.838], [6.589, 3.113, 9.237], [0.009, 9.326, 9.866], [10.554, 1.921, 9.479], [10.398, 11.39, 9.911], [4.374, 10.895, 9.381], [11.821, 6.007, 9.408], [5.844, -1.802, 12.078], [9.759, 5.491, 10.995], [10.61, 0.793, 10.64], [8.21, 5.83, 10.684], [2.202, 15.12, 11.334], [6.183, 3.574, 10.728], [0.128, 8.817, 11.378], [4.782, 10.958, 10.939], [5.993, -3.388, 11.907], [12.044, 1.063, 11.386], [11.282, 5.949, 10.935], [-0.475, 7.353, 11.663], [4.722, 4.244, 10.813], [9.213, 12.974, 11.686], [7.94, 7.245, 11.434], [7.254, 4.669, 11.246], [4.127, 6.798, 11.976], [7.313, -1.199, 12.018], [5.063, 7.941, 11.947], [12.132, 4.843, 11.706], [7.075, 7.715, 11.596], [5.242, -1.404, 13.478], [8.518, 12.305, 11.738], [2.222, 6.329, 10.064], [12.147, 0.675, 12.263], [-2.535, 8.978, 10.699], [-0.427, 9.85, 12.432], [1.53, 15.748, 11.633], [4.37, 5.949, 11.547], [3.269, 7.045, 11.605], [1.687, 8.723, 11.696], [6.257, 2.297, 11.661], [1.702, 14.337, 11.06], [3.7, 15.764, 10.929], [8.883, 8.322, 11.059]], "held_atoms": [0, 1, 2, 3, 4, 5, 6, 7, 8, 9, 10, 11, 12, 13, 14, 15, 16, 17, 18, 19, 20, 21, 22, 23, 24, 25, 26, 27, 28, 29, 30, 31, 32, 33], "kicked_atoms": [76, 84, 94, 93, 97], "direction_of_the_kick": [0, 0, 1], "moves_of_over_0.2_Å_by_the_end_of_the_trial_at_14.24_eV": {"Si 44": [0.23, 0.1, -0.05], "O 45": [0.25, -0.04, -0.28], "O 46": [0.29, 0.06, -0.12], "O 47": [-0.08, 0.25, 0.05], "O 56": [0.36, 0.0, 0.21], "O 58": [0.36, 0.22, -0.06], "O 60": [-0.35, -0.06, -0.06], "O 61": [0.46, -0.2, 0.31], "Si 64": [0.28, -0.11, -0.03], "O 65": [0.43, -0.29, 0.26], "O 66": [-0.12, 0.07, -0.18], "O 67": [0.21, 0.12, -0.01], "O 68": [0.42, 0.32, -0.34], "Si 69": [0.23, 0.02, 0.2], "O 70": [0.05, 0.13, -0.23], "O 71": [0.01, -0.23, -0.03], "O 73": [0.26, -0.14, -0.04], "O 75": [0.2, 0.0, 0.21], "Si 76": [-2.13, 0.33, 5.12], "O 77": [0.03, 0.25, 0.17], "O 80": [0.12, 0.06, 0.36], "Si 81": [0.21, -0.19, -0.15], "O 84": [-1.75, 0.71, 4.45], "O 87": [0.25, -0.07, 0.21], "O 88": [0.19, -0.36, -0.04], "O 89": [0.16, -0.52, 0.07], "O 90": [-0.35, -0.07, -0.11], "O 91": [0.24, -0.19, -0.11], "O 92": [1.77, 2.0, 1.69], "F 93": [-2.47, 0.1, 6.21], "H 94": [-0.24, 0.95, 4.76], "F 95": [-0.14, -0.13, 0.2], "H 96": [0.37, -0.6, 0.69], "F 97": [-1.81, 1.09, 2.74], "H 98": [0.23, -0.56, -0.16], "F 99": [0.14, -0.02, 0.25], "F 101": [-0.52, 0.21, 0.22], "H 103": [0.2, 0.13, 0.37], "H 104": [1.16, 2.83, 1.23], "H 105": [2.95, 2.66, 2.21], "F 106": [0.05, 0.27, 0.05], "F 107": [0.46, -0.26, -0.34], "H 108": [0.05, 0.08, 0.47], "H 109": [0.2, -0.2, 0.24], "H 110": [-0.65, 0.29, -0.11]}}, "run_times": ["r²SCAN relaxation in VASP (111 atoms): 805 s on 32 vCPUs (AMD EPYC).", "single point in VASP (r²SCAN), 7 runs (106 to 111 atoms): 77 to 560 s each on 32 vCPUs (AMD EPYC, Intel Xeon).", "single points of a free atom or molecule in VASP, in several spin states (r²SCAN), 4 runs (5 atoms): 46 to 98 s each on 16 vCPUs (AMD EPYC).", "a leg of a r²SCAN trajectory in VASP, 17 runs (111 atoms): 2,155 to 5,553 s each on 32 vCPUs (AMD EPYC, Intel Xeon).", "single points in VASP (r²SCAN, r²SCAN+rVV10, PBEsol, RPBE), 2 runs (106 to 111 atoms): 99 to 630 s each on 32 vCPUs (AMD EPYC, Intel Xeon).", "single points of a free atom or molecule in VASP, in several spin states (r²SCAN, r²SCAN+rVV10, PBEsol, RPBE) (5 atoms): 83 s on 16 vCPUs (Intel Xeon).", "r²SCAN single point in VASP, with Bader's charges by critic2 (111 atoms): 96 s on 32 vCPUs (Intel Xeon).", "single points in VASP (r²SCAN, HSE06), 2 runs (106 to 111 atoms): 424 to 922 s each on 32 vCPUs (AMD EPYC, Intel Xeon).", "single points of a free atom or molecule in VASP, in several spin states (r²SCAN, HSE06) (5 atoms): 69 s on 16 vCPUs (Intel Xeon)."]}